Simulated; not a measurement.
{"material": "amorphous SiO₂/largely crystalline HfO₂ with an oxide layer of 75% Pb and 25% Cs", "family": "dipole layers between amorphous silica and largely crystalline hafnia", "design": {"dopant": "Cs", "codopant": "Pb", "share": 75}, "added_cations_1e14_per_cm2": {"Cs": 1.81, "Pb": 5.44}, "method": "Learned potentials made this structure. NEP89 quenched the two films, and PET-MAD relaxed them, and then, with every mass set to 25 u, melted the middle of the stack at 5000 K, held it at 3200 K for 4.5 ps, cooled it to 1400 K in 9 ps and then to 100 K, and relaxed it. r²SCAN at 500 eV (PAW, Γ point, dipole correction) then relaxed it for up to 12 steps, towards 0.12 eV/Å. Atoms tagged 0 stayed where the potentials put them, and those tagged 2 moved as one body. The undoped stacks' and crystalline oxides' values were calculated beforehand in the DFT code, with the same PAW files. A threshold shift is the vacuum step of a blank, which is the same stack with a layer of HfO₂, less this stack's.", "check_against_measurements": "This method missed its check: for six elements, differences between mean shifts were 0.32 V off, where 0.25 was allowed and predicting no change gives 0.44. That supports a large change's direction, and not its size. The other quantities are unchecked. No measured shift was compared for Cs. No measured shift was compared for Pb.", "limits": "There is no silicon channel, gate metal or fixed charge, and the layer was put at the interface by hand. The potentials have no explicit long-range electrostatics. PET-MAD's energies favour large dipoles more than r²SCAN's do, so it probably exaggerates differences between layers. The slab's free faces can set its gap. The melt's height is fixed by an assumed volume for each oxide, which the added thickness mostly repeats.", "note": "This is one small glass. Its step scatters from glass to glass by 0.6 to 1.2 V, depending on the layer, so only the mean of many is a prediction. A state's shares are as the DFT code divides it among the atoms, and another division would give other shares.", "zero_of_the_shifts": "The blank only adds HfO₂ to HfO₂, which should shift nothing, yet its vacuum step lies 0.26 ± 0.05 V from that of the stack with no layer, for an unknown cause. So the zero of these shifts is unsure by about that much, and those from the blank were mostly more negative than the measured ones.", "threshold_shift_of_all_cells_V": {"mean": -1.32, "standard_error": 0.08, "cells": 127, "mean_from_the_stack_with_no_layer": -1.052}, "r2SCAN": {"vacuum_step_hafnia_less_silica_eV": -1.221, "slab_gap_eV": 3.165, "highest_filled_state_shares": {"O": 0.75, "Si": 0.0, "Hf": 0.03, "Pb": 0.21, "Cs": 0.0}, "lowest_empty_state_shares": {"O": 0.4, "Si": 0.0, "Hf": 0.59, "Pb": 0.01, "Cs": 0.0}, "threshold_shift_V": -0.454, "largest_force_left_eV_per_angstrom": 0.075, "dopants": {"Cs": {"effective_coordination_number": 7.21, "oxygen_bond_angstrom": 3.209, "share_of_its_oxygens_on_Si": 0.73, "share_of_its_oxygens_on_Hf": 0.27}, "Pb": {"effective_coordination_number": 3.55, "oxygen_bond_angstrom": 2.327, "share_of_its_oxygens_on_Si": 0.29, "share_of_its_oxygens_on_Hf": 0.65}}, "Si_O_Si_bridges": 44, "oxygens_on_one_Si": 8, "O_O_bonds": 0}, "structure_from_the_learned_potentials": {"cell_angstrom": [10.5, 10.5, 30.0], "elements": "O O O Si O O O Si Si Si O O O O Si O O O O O O O O O O Si Si O O O Si Si O Si O O Si O O O Si Si Si O Si O O Si O O O O O O O O Si O Si O O Si Si O Si O Si Si O Si O O O Hf O O Hf O O Hf O O O Hf O O Hf Hf Hf O O Hf Hf O O O Hf Hf O O O O O O O Hf O Hf Hf Hf O O O O O O O Hf O O Hf O O Hf O Hf O O O Hf Hf O Hf O O O O O O O O Hf Hf O Pb O Pb O Pb Pb Pb Cs O Pb O Cs O O O", "tags": "100111011010110110000010100110101110001000001010011100100010110000110111221221111112122221112211212222122111121212221111221121111111212112222121111111111111111", "positions_angstrom": [[6.928, 1.274, 12.024], [8.244, 7.063, 5.265], [1.873, 1.411, 7.084], [3.45, 3.702, 12.604], [3.283, 5.339, 12.613], [2.49, 6.17, 10.227], [1.326, 9.439, 7.353], [6.374, 4.752, 10.505], [9.861, 2.811, 9.705], [7.905, 9.722, 8.56], [8.862, 3.027, 13.029], [9.821, 8.393, 6.543], [8.656, 9.68, 12.015], [2.043, 3.003, 12.913], [4.308, 3.884, 6.473], [1.623, 0.919, 11.134], [5.964, 3.381, 9.748], [9.495, 9.501, 8.89], [7.973, 9.884, 5.35], [5.726, 4.216, 5.75], [7.394, 2.097, 5.617], [3.8, 10.243, 7.578], [0.24, 1.278, 13.325], [7.485, 3.846, 7.666], [7.381, 5.668, 9.6], [7.238, 3.66, 6.054], [0.405, 1.994, 6.833], [0.42, 2.987, 10.918], [4.394, 3.298, 13.894], [1.698, 5.361, 7.82], [4.543, 9.013, 12.635], [2.68, 9.256, 8.201], [3.772, 3.423, 10.997], [2.181, 9.928, 11.31], [8.539, 2.228, 10.418], [7.784, 0.582, 7.68], [1.443, 4.853, 6.29], [3.001, 4.612, 5.779], [4.47, 2.318, 16.668], [8.394, 4.509, 5.275], [8.338, 4.94, 8.524], [3.43, 1.327, 7.474], [1.965, 6.646, 8.759], [0.536, 7.417, 8.816], [7.234, 10.215, 11.543], [4.382, 4.26, 8.077], [9.56, 4.373, 9.4], [0.031, 8.687, 7.946], [7.431, 8.528, 7.522], [2.46, 9.489, 9.774], [3.579, 10.196, 12.123], [6.079, 9.302, 12.246], [0.649, 3.451, 6.197], [0.347, 5.81, 5.486], [7.078, 9.919, 9.921], [4.195, 2.248, 6.386], [9.213, 5.822, 5.801], [9.158, 5.789, 7.428], [5.077, 3.288, 15.413], [9.852, 1.128, 5.953], [7.063, 4.12, 11.807], [1.004, 2.022, 12.121], [8.248, 0.815, 6.126], [3.086, 7.684, 8.14], [8.273, 8.459, 6.106], [10.147, 2.132, 8.229], [3.707, 6.251, 11.321], [4.393, 3.282, 9.454], [3.798, 1.894, 8.946], [7.851, 2.63, 11.88], [3.961, 7.732, 11.808], [5.121, 5.728, 10.739], [9.139, 1.053, 22.459], [5.216, 9.89, 23.16], [7.492, 6.018, 16.953], [3.942, 2.747, 24.358], [5.415, 6.21, 22.847], [1.179, 9.652, 20.843], [0.453, 4.315, 18.943], [1.703, 4.378, 20.43], [3.255, 4.187, 19.238], [8.264, 0.471, 16.722], [0.633, 9.736, 18.037], [2.835, 7.772, 24.104], [0.912, 2.154, 16.793], [1.047, 4.423, 22.664], [5.309, 2.677, 22.817], [7.769, 1.01, 23.996], [0.378, 6.419, 22.647], [10.041, 4.909, 16.254], [6.532, 2.532, 15.33], [6.371, 1.024, 16.738], [2.595, 4.426, 23.967], [3.396, 9.727, 24.552], [8.921, 3.978, 22.145], [7.196, 6.569, 21.833], [10.477, 2.621, 22.924], [3.032, 10.474, 20.551], [6.014, 8.158, 23.649], [6.864, 5.998, 24.345], [3.801, 4.33, 22.322], [6.329, 4.396, 22.44], [6.135, 1.296, 18.638], [8.729, 9.531, 23.958], [1.141, 8.368, 23.194], [9.442, 6.24, 17.626], [9.459, 7.856, 21.953], [5.095, 8.748, 18.624], [7.476, 4.235, 20.527], [7.99, 7.632, 23.519], [5.038, 4.763, 16.055], [9.138, 2.68, 24.477], [4.748, 7.374, 17.122], [1.464, 2.756, 24.53], [1.565, 6.181, 24.408], [1.119, 0.764, 22.989], [1.254, 6.403, 20.783], [7.8, 7.755, 20.297], [9.56, 7.9, 19.251], [6.065, 4.182, 18.961], [10.226, 9.86, 22.396], [3.869, 7.8, 22.446], [1.006, 6.799, 17.837], [4.582, 2.712, 19.005], [6.153, 0.067, 24.735], [5.8, 5.729, 17.691], [4.994, 9.985, 20.484], [0.94, 2.565, 21.006], [5.925, 7.081, 19.435], [1.145, 8.069, 19.297], [7.106, 0.482, 20.373], [8.411, 5.651, 19.528], [7.901, 4.324, 23.843], [3.092, 8.86, 19.197], [6.432, 0.949, 22.431], [9.135, 8.022, 16.706], [5.29, 2.472, 20.797], [6.663, 2.762, 24.326], [9.294, 6.056, 23.855], [3.819, 0.951, 22.482], [4.02, 6.038, 24.366], [9.133, 9.561, 17.92], [2.694, 1.146, 24.128], [7.224, 9.218, 21.595], [2.226, 0.504, 16.827], [9.009, 10.436, 19.952], [1.606, 4.278, 16.938], [8.012, 2.418, 20.155], [9.278, 2.754, 15.179], [10.15, 9.684, 13.548], [6.183, 8.155, 15.398], [2.173, 7.319, 15.148], [5.386, 9.825, 16.798], [10.181, 2.001, 19.14], [4.438, 8.727, 14.203], [9.988, 6.206, 11.759], [1.192, 8.937, 12.1], [3.057, 1.258, 19.095], [7.122, 9.258, 18.877]]}, "structure_after_r2SCAN": {"cell_angstrom": [10.5, 10.5, 30.0], "elements": "O O O Si O O O Si Si Si O O O O Si O O O O O O O O O O Si Si O O O Si Si O Si O O Si O O O Si Si Si O Si O O Si O O O O O O O O Si O Si O O Si Si O Si O Si Si O Si O O O Hf O O Hf O O Hf O O O Hf O O Hf Hf Hf O O Hf Hf O O O Hf Hf O O O O O O O Hf O Hf Hf Hf O O O O O O O Hf O O Hf O O Hf O Hf O O O Hf Hf O Hf O O O O O O O O Hf Hf O Pb O Pb O Pb Pb Pb Cs O Pb O Cs O O O", "tags": "100111011010110110000010100110101110001000001010011100100010110000110111221221111112122221112211212222122111121212221111221121111111212112222121111111111111111", "positions_angstrom": [[7.022, 1.245, 12.056], [8.244, 7.063, 5.265], [1.873, 1.411, 7.084], [3.427, 3.763, 12.48], [3.417, 5.413, 12.567], [2.48, 6.144, 10.214], [1.326, 9.439, 7.353], [6.388, 4.688, 10.488], [9.839, 2.811, 9.673], [7.905, 9.722, 8.56], [9.013, 3.094, 12.87], [9.821, 8.393, 6.543], [8.836, 9.771, 11.88], [1.938, 3.273, 12.862], [4.308, 3.884, 6.473], [1.895, 1.054, 11.275], [5.95, 3.314, 9.754], [9.495, 9.501, 8.89], [7.973, 9.884, 5.35], [5.726, 4.216, 5.75], [7.394, 2.097, 5.617], [3.8, 10.243, 7.578], [0.322, 1.335, 13.328], [7.485, 3.846, 7.666], [7.388, 5.632, 9.615], [7.238, 3.66, 6.054], [0.405, 1.994, 6.833], [0.428, 2.91, 10.842], [4.433, 3.103, 13.571], [1.698, 5.361, 7.82], [4.7, 8.952, 12.436], [2.68, 9.256, 8.201], [3.658, 3.494, 10.884], [2.362, 10.026, 11.309], [8.493, 2.251, 10.354], [7.784, 0.582, 7.68], [1.443, 4.853, 6.29], [3.001, 4.612, 5.779], [4.632, 2.096, 16.239], [8.394, 4.509, 5.275], [8.338, 4.94, 8.524], [3.43, 1.327, 7.474], [1.965, 6.646, 8.759], [0.536, 7.417, 8.816], [7.361, 10.221, 11.51], [4.382, 4.26, 8.077], [9.57, 4.38, 9.395], [0.031, 8.687, 7.946], [7.431, 8.528, 7.522], [2.423, 9.578, 9.753], [3.856, 10.224, 11.955], [6.288, 9.229, 12.249], [0.649, 3.451, 6.197], [0.347, 5.81, 5.486], [7.08, 9.93, 9.914], [4.195, 2.248, 6.386], [9.213, 5.822, 5.801], [9.158, 5.789, 7.428], [5.265, 3.05, 14.999], [9.852, 1.128, 5.953], [7.034, 4.077, 11.822], [1.048, 2.106, 12.119], [8.248, 0.815, 6.126], [3.086, 7.684, 8.14], [8.273, 8.459, 6.106], [10.147, 2.132, 8.229], [3.765, 6.265, 11.211], [4.383, 3.285, 9.423], [3.798, 1.894, 8.946], [7.887, 2.624, 11.855], [4.106, 7.788, 11.462], [5.135, 5.663, 10.636], [9.246, 0.803, 21.835], [5.323, 9.639, 22.536], [7.934, 5.54, 16.25], [4.049, 2.497, 23.733], [5.522, 5.96, 22.223], [1.442, 9.309, 20.268], [0.527, 4.116, 18.301], [1.791, 4.12, 19.814], [3.359, 3.821, 18.685], [8.55, 0.186, 16.305], [0.902, 9.403, 17.452], [2.942, 7.522, 23.48], [1.232, 1.98, 16.303], [1.154, 4.173, 22.04], [5.416, 2.427, 22.193], [7.876, 0.76, 23.371], [0.485, 6.169, 22.023], [10.488, 4.745, 15.559], [6.662, 2.229, 14.835], [6.675, 0.747, 16.255], [2.702, 4.176, 23.343], [3.503, 9.477, 23.928], [9.004, 3.673, 21.51], [7.321, 6.318, 21.25], [10.584, 2.371, 22.3], [3.265, 10.105, 19.978], [6.122, 7.908, 23.025], [6.971, 5.747, 23.72], [3.909, 4.08, 21.698], [6.437, 4.145, 21.816], [6.255, 0.883, 18.148], [8.836, 9.281, 23.334], [1.248, 8.117, 22.57], [9.771, 5.856, 17.108], [9.606, 7.566, 21.334], [5.378, 8.464, 18.027], [7.544, 3.795, 19.905], [8.097, 7.381, 22.895], [5.346, 4.536, 15.577], [9.245, 2.43, 23.853], [5.151, 7.084, 16.547], [1.571, 2.506, 23.905], [1.673, 5.931, 23.784], [1.226, 0.514, 22.365], [1.441, 6.137, 20.197], [8.053, 7.428, 19.739], [9.833, 7.497, 18.675], [6.267, 3.791, 18.207], [10.334, 9.61, 21.772], [3.976, 7.55, 21.822], [1.347, 6.462, 17.308], [4.753, 2.415, 18.415], [6.26, -0.183, 24.111], [6.272, 5.464, 17.134], [5.235, 9.653, 20.004], [1.048, 2.319, 20.38], [6.171, 6.803, 18.855], [1.434, 7.769, 18.739], [7.394, 0.123, 19.844], [8.451, 5.301, 18.905], [8.008, 4.073, 23.218], [3.377, 8.544, 18.577], [6.54, 0.698, 21.806], [9.438, 7.683, 16.168], [5.632, 2.397, 20.182], [6.77, 2.512, 23.701], [9.401, 5.806, 23.231], [3.926, 0.7, 21.857], [4.127, 5.788, 23.742], [9.414, 9.19, 17.389], [2.802, 0.896, 23.504], [7.478, 8.917, 21.054], [2.513, 0.294, 16.285], [9.35, 10.018, 19.548], [2.024, 4.089, 16.348], [8.247, 2.052, 19.465], [9.499, 2.698, 14.997], [10.24, 9.706, 13.496], [6.419, 7.824, 14.788], [2.156, 7.243, 14.715], [5.761, 9.536, 16.201], [10.43, 1.685, 18.492], [4.51, 8.476, 13.939], [9.999, 5.855, 12.078], [1.431, 9.059, 12.186], [3.269, 0.929, 18.564], [7.421, 8.957, 18.362]]}, "run_times": ["melt and quench of 2 cells with the learned potential PET-MAD, 64 runs (159 atoms): 3,173 to 6,071 s each on 4 vCPUs (AMD EPYC).", "r²SCAN relaxation, 127 runs (159 atoms): 117 to 1,198 s each on 16 vCPUs (AMD EPYC, Intel Xeon).", "HSE06 single point, 4 runs (159 atoms): 474 to 796 s each on 16 vCPUs (AMD EPYC, Intel Xeon)."]}